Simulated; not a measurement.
{"title": "On bare monoclinic ZrO₂(-111), COCl₂ hands one Cl to one Zr atom, while the rest of it bonds to an O atom", "sort": "barrier of a ligand's transfer to an oxide", "process": "A model of a step in thermal atomic layer etching. Materials and reagents are varied systematically, so this pair needn't be a known or workable etch.", "equation": "O* + COCl₂ → O–COCl* + Cl*", "notation": "A star marks what is bound to the surface. Each gas is the one written molecule, though some would condense or form dimers, as those of Al and Ga do strongly.", "surface": "bare monoclinic ZrO₂(-111). The reacting atom is one of the top Zr atoms, chosen for its low coordination. It starts with 6 O as neighbours. Only paths that hand the ligand to that atom were searched.", "series": [{"series": "On oxides, COCl₂ hands one Cl to a metal atom, while the rest of it bonds to an O atom", "what_changes": "the surface", "here": "bare monoclinic ZrO₂(-111)"}, {"series": "On bare monoclinic ZrO₂(-111), a reagent hands one Cl to one Zr atom, while the rest of it bonds to an O atom", "what_changes": "the reagent", "here": "COCl₂"}, {"series": "On bare monoclinic ZrO₂(-111), a compound of C hands one Cl to one Zr atom, while the rest of it bonds to an O atom", "what_changes": "the ligands that stay", "here": "COCl₂"}], "method": {"slab": "The slab was cut from the bulk crystal, with 3 trilayers, of which the lowest is held. Its back is bare and relaxed. For this record DFT relaxed all but the 36 held atoms of the slab's 108 (Zr₃₆O₇₂), in a periodic cell of 11.97 by 12.18 Å at 114° (1.33 nm²) that is 25 Å high.", "dft": "Plane-wave PAW DFT, with a cutoff of 540 eV (around which the plane waves fade out), the Γ point alone, Gaussian smearing of 0.02 eV and a dipole correction. Each gas is one molecule in a box, at the same cutoff. Structures were converged on r²SCAN+rVV10's own forces, to 0.03 eV/Å unless a doubt says otherwise, by our optimiser, in which a learned potential only chooses the next point. Each energy is then a single point with a search for lower electronic states, magnetic ones included. The values in HSE06-D3(BJ), rev-vdW-DF2, RPBE and ωB97M-V are such single points on r²SCAN+rVV10's structures, and not those methods' own minima or saddles. RPBE has no dispersion term, so can put a state that dispersion binds, as it does a large adsorbed molecule, far too high.", "search": "Paths were searched with the potential PET-MAD (PET-MAD-S 1.6, learned from r²SCAN without spin), with D3(BJ) added. From 16 choices of reacting atoms it relaxed 202 poses with the bonds half made, tried to climb from 18 of them to saddles, and drove the bonds from 20 other starts, and found 9 paths, repeats included. The choices were of these sorts: C goes to a bridging O of the same Zr atom; C goes to a bridging O that isn't bonded to that Zr atom. One of the lowest paths was then tried in the DFT run that was kept. Each saddle has a negative curvature in DFT, and was followed down on both sides. A lower path, or another reaction altogether, may exist. Any barrier between the gas and the path's start wasn't searched for in DFT.", "zero_point_terms": "They are harmonic, from the vibrations of 12 atoms at and around the reacting bonds, with all the others held.", "warnings": "The optimiser's points go through the program's interface for dynamics, which can warn of a trajectory's energy whenever the search jumps to an unrelated structure. A real change of electronic state at a given structure shows against its single point, and is then listed as a doubt."}, "known_errors": ["This sort of step hasn't been checked against measurements on surfaces.", "A search with twice the effort and another seed led DFT to a highest saddle or a product over 0.1 eV lower in 8 of 28 repeated cases (by up to 1.19 eV), and to another sort of outcome in 3. On bare oxides alone, it found a lower one in 4 of 7. A finer k-mesh changed 14 cases' energies by 0.003 eV on average (0.4% of their mean size), and by at most 0.01.", "Molecules and crystals passed our check of the changes between like cases, against measured or tabulated enthalpies, which include the vibrations that these energies lack. r²SCAN+rVV10's mean errors, with their shares of the enthalpies' mean size, were 0.17 eV (5%) for 19 sublimations of halides, 0.10 eV (9%) for 13 gaseous dimers and adducts, 0.31 eV (33%) for 9 gas reactions that each exchange two to four F for Cl (half of it from InF₃ alone) and 0.33 eV (35%) for 4 reactions that form gaseous acetylacetonates. In the first two groups its values mostly lie above the enthalpies. On r²SCAN+rVV10's structures the four shares were 4, 8, 50 and 52% in HSE06-D3(BJ); 11, 10, 39 and 46% in rev-vdW-DF2; 43, 42, 41 and 53% in RPBE; 4, 5, 35 and 24% in ωB97M-V.", "Energies are electronic ones, extrapolated to no smearing, with no zero-point, thermal or entropy terms and no spin–orbit coupling. They hold for this slab and coverage, and the slab's size wasn't varied for this case.", "Products in which the halogen has also taken the site of one of the surface's O weren't sought, so the series leave out the few that turned up. "], "doubts": ["Some of these results are doubtful; see the notes after them."], "reacting_bonds": {"site_and_mechanism": "C goes to a bridging O of the same Zr atom", "bonds_to_form": ["Cl112–Zr99", "C109–O106"], "bonds_to_break": ["C109–Cl112"], "bonds_free_to_break_or_stay": ["O106–Zr99"]}, "outcome": "One saddle was found on the path.", "values": [{"quantity": "barrier", "definition": "The energy of the saddle less that of the adsorbed complex. The path itself starts 0.15 eV above the latter, and no barrier between those two was calculated.", "eV": {"r²SCAN+rVV10": 0.18, "HSE06-D3(BJ)": 0.17, "rev-vdW-DF2": 0.18, "RPBE": 0.23, "ωB97M-V": 0.2}, "agreement": "The slab's 4 methods with dispersion span 0.03 eV, or 17% of r²SCAN+rVV10's value.", "zero_point_term_to_add_eV": {"r²SCAN+rVV10": -0.02}}, {"quantity": "saddle's energy from the gas", "definition": "The energy of the saddle less that of the reactants apart. It's negative where the saddle lies below the gas's level.", "eV": {"r²SCAN+rVV10": -0.7, "HSE06-D3(BJ)": -0.69, "rev-vdW-DF2": -0.52, "RPBE": 0.43, "ωB97M-V": -0.71}, "agreement": "The slab's 4 methods with dispersion agree on the sign, and span 0.19 eV, or 27% of r²SCAN+rVV10's value. RPBE, without dispersion, has the opposite sign to r²SCAN+rVV10.", "zero_point_term_to_add_eV": {"r²SCAN+rVV10": 0.02}}, {"quantity": "reverse barrier", "definition": "The energy of the saddle less that of the path's end.", "eV": {"r²SCAN+rVV10": 2.24, "HSE06-D3(BJ)": 2.38, "rev-vdW-DF2": 1.98, "RPBE": 1.85, "ωB97M-V": 2.36}, "agreement": "The slab's 4 methods with dispersion span 0.40 eV, or 18% of r²SCAN+rVV10's value.", "zero_point_term_to_add_eV": {"r²SCAN+rVV10": -0.07}}, {"quantity": "largest rise", "definition": "Each method's own largest rise from one state to a later one, between the reactants and the products, among the states that it calculated. In r²SCAN+rVV10 it's from the adsorbed complex to the saddle.", "eV": {"r²SCAN+rVV10": 0.18, "HSE06-D3(BJ)": 0.17, "rev-vdW-DF2": 0.18, "RPBE": 0.43, "ωB97M-V": 0.2}, "agreement": "The slab's 4 methods with dispersion span 0.03 eV, or 17% of r²SCAN+rVV10's value.", "zero_point_term_to_add_eV": {"r²SCAN+rVV10": -0.02}}, {"quantity": "adsorption energy", "definition": "The energy of the adsorbed complex less that of the reactants apart. It's negative where the gas binds, before it reacts. Only places near the reacting sites were searched.", "eV": {"r²SCAN+rVV10": -0.88, "HSE06-D3(BJ)": -0.86, "rev-vdW-DF2": -0.7, "RPBE": 0.19, "ωB97M-V": -0.91}, "agreement": "The slab's 4 methods with dispersion agree on the sign, and span 0.21 eV, or 24% of r²SCAN+rVV10's value. RPBE, without dispersion, has the opposite sign to r²SCAN+rVV10.", "zero_point_term_to_add_eV": {"r²SCAN+rVV10": 0.03}}, {"quantity": "reaction energy", "definition": "The energy of the path's end less that of the reactants apart. It's negative where the step releases energy. The product is the minimum in which this path ends, and may not be the lowest.", "eV": {"r²SCAN+rVV10": -2.94, "HSE06-D3(BJ)": -3.07, "rev-vdW-DF2": -2.51, "RPBE": -1.42, "ωB97M-V": -3.07}, "agreement": "The slab's 4 methods with dispersion agree on the sign, and span 0.56 eV, or 19% of r²SCAN+rVV10's value. RPBE, without dispersion, has the same sign as r²SCAN+rVV10.", "zero_point_term_to_add_eV": {"r²SCAN+rVV10": 0.08}}], "rate_constants": {"about": "log₁₀ of rates in s⁻¹ over one saddle at one site, by harmonic transition-state theory. Each takes its method's energies, and r²SCAN+rVV10's quantum vibrations of the atoms that the zero-point terms cover, with those under 50 cm⁻¹ raised to that. The spread is that of the methods with dispersion. It isn't the whole error, since tunnelling, other paths, anharmonic motion and the other atoms' entropy are left out. None is given where a barrier is too low for the theory, or from a molecule that the method binds by under 3kT. They haven't been checked against measurements, and aren't rates of growth or etching.", "tables": [{"of": "From the gas over the saddle. It's for a free site and an ideal gas at 1 Torr, and holds while adsorbed molecules mostly desorb again. None is given where they would mostly fill the site.", "rates": [{"celsius": 350, "log10_per_second": {"r²SCAN+rVV10": null, "HSE06-D3(BJ)": null, "rev-vdW-DF2": 4.4, "RPBE": -3.3, "ωB97M-V": null}}]}, {"of": "From the adsorbed complex over the saddle. The molecule can desorb instead, so this doesn't rank gases by how readily they react.", "rates": [{"celsius": 150, "log10_per_second": {"r²SCAN+rVV10": 10.3, "HSE06-D3(BJ)": 10.4, "rev-vdW-DF2": 10.3, "RPBE": null, "ωB97M-V": 10.0}, "spread_in_decades": 0.4}, {"celsius": 250, "log10_per_second": {"r²SCAN+rVV10": 10.7, "HSE06-D3(BJ)": 10.7, "rev-vdW-DF2": 10.7, "RPBE": null, "ωB97M-V": 10.4}, "spread_in_decades": 0.3}, {"celsius": 350, "log10_per_second": {"r²SCAN+rVV10": 11.0, "HSE06-D3(BJ)": 11.0, "rev-vdW-DF2": 10.9, "RPBE": null, "ωB97M-V": 10.7}, "spread_in_decades": 0.3}]}, {"of": "Backwards from the path's end over the saddle.", "rates": [{"celsius": 150, "log10_per_second": {"r²SCAN+rVV10": -13.0, "HSE06-D3(BJ)": -14.7, "rev-vdW-DF2": -10.0, "RPBE": -8.4, "ωB97M-V": -14.5}, "spread_in_decades": 4.7}, {"celsius": 250, "log10_per_second": {"r²SCAN+rVV10": -8.0, "HSE06-D3(BJ)": -9.4, "rev-vdW-DF2": -5.5, "RPBE": -4.3, "ωB97M-V": -9.2}, "spread_in_decades": 3.9}, {"celsius": 350, "log10_per_second": {"r²SCAN+rVV10": -4.6, "HSE06-D3(BJ)": -5.8, "rev-vdW-DF2": -2.5, "RPBE": -1.5, "ωB97M-V": -5.6}, "spread_in_decades": 3.3}]}]}, "notes": ["A separate search over sites and conformers found no product of this equation alone that lies more than 0.05 eV below this path's.", "In the potential, 4 of the 9 paths that were found reached the product with no saddle.", "DFT's first path began with a bond already formed or parted, and the way there raised its top to -0.60 eV from the reactants apart in r²SCAN+rVV10. It then tried the proposed paths that start earlier and whose saddles lay below that. This record gives the second path. The first's reaction energy is -1.96 eV."], "states": {"about": "All of these are r²SCAN+rVV10's, unless a key names another method. An atom's number is its place in the cell, and a bonded neighbour is any atom within about 1.3 times the sum of the covalent radii, which at a saddle can be a mere contact. Energies count from the surface before the step, with any arriving gas far away. An imaginary wavenumber is from DFT's curvature along a direction that the optimiser's model gave, so its size is a lower limit. Stiff vibrations are the harmonic ones above 1300 cm⁻¹, of the atoms around the reacting bonds alone. A slab's gap and edges are those of the whole thin slab at its k-points, surface states and underside included, so they aren't the material's own. Where a molecule has no bound empty level, its LUMO is a state of its box. The dipole is the whole cell's, and is positive where its positive end is on top.", "in_order": [{"state": "the surface before the step", "is": "a minimum", "lengths_Å": {"O106–Zr99": 1.98}, "bonded_neighbours_Å": {"Zr99": "O106 1.98, O75 2.00, O96 2.13, O78 2.26, O105 2.27, O102 2.28", "O106": "Zr82 1.98, Zr99 1.98"}, "bader_charges_e": {"Zr99": 2.65, "O106": -1.21}, "gap_eV": {"r²SCAN+rVV10": 4.17, "HSE06-D3(BJ)": 5.26}, "band_edges_from_the_vacuum_eV": {"r²SCAN+rVV10": {"highest_filled": -6.88, "lowest_empty": -2.71}, "HSE06-D3(BJ)": {"highest_filled": -7.57, "lowest_empty": -2.31}}, "dipole_e_Å": 0.0}, {"state": "the arriving gas", "is": "a molecule of COCl₂", "lengths_Å": {"C109–Cl112": 1.74}, "stiff_vibrations_per_cm": [1856], "bonded_neighbours_Å": {"C109": "O110 1.18, Cl111 1.74, Cl112 1.74", "Cl112": "C109 1.74"}, "bader_charges_e": {"C109": 1.42, "Cl112": -0.14}, "homo_lumo_gap_eV": {"r²SCAN+rVV10": 5.43, "HSE06-D3(BJ)": 6.68}}, {"state": "the adsorbed complex", "is": "a minimum off the path, the lowest that was found with the gas whole, which may lie at another site", "energy_eV": -0.88, "lengths_Å": {"C109–Cl112": 1.7, "O110–Zr91": 2.45, "Cl111–Zr89": 3.08}, "stiff_vibrations_per_cm": [1793], "bonded_neighbours_Å": {"Zr89": "O94 2.05, O68 2.12, O80 2.12, O78 2.12, O102 2.14, O87 2.17, Cl111 3.08", "Zr91": "O70 2.05, O103 2.09, O87 2.10, O94 2.18, O79 2.23, O101 2.27, O110 2.45", "C109": "O110 1.19, Cl112 1.70, Cl111 1.76", "O110": "C109 1.19, Zr91 2.45", "Cl111": "C109 1.76, Zr89 3.08", "Cl112": "C109 1.70"}, "bader_charges_e": {"Zr89": 2.64, "Zr91": 2.68, "C109": 1.41, "O110": -1.19, "Cl111": -0.16, "Cl112": -0.07, "sum over the atoms from the gas": 0.0}, "gap_eV": {"r²SCAN+rVV10": 2.96, "HSE06-D3(BJ)": 4.1}, "dipole_e_Å": 0.43, "other_bonds_since_the_reactants": "Zr89–Cl111 and Zr91–O110 formed"}, {"state": "the path's start", "is": "a minimum", "energy_eV": -0.72, "lengths_Å": {"Cl112–Zr99": 3.54, "C109–O106": 2.7, "C109–Cl112": 1.73, "O106–Zr99": 2.0}, "other_bonds_since_the_reactants": "Zr88–O110 formed"}, {"state": "the saddle", "is": "a saddle", "energy_eV": -0.7, "lengths_Å": {"Cl112–Zr99": 3.31, "C109–O106": 2.29, "C109–Cl112": 1.76, "O106–Zr99": 2.02}, "angles_deg": {"C109–Cl112–Zr99": 82, "O106–Zr99–Cl112": 62, "Cl112–C109–O106": 93, "Zr99–O106–C109": 109}, "imaginary_wavenumber_per_cm": 121, "stiff_vibrations_per_cm": [1714], "bonded_neighbours_Å": {"Zr99": "O75 2.00, O106 2.02, O96 2.08, O78 2.22, O105 2.28, O102 2.29", "O106": "Zr99 2.02, Zr82 2.03", "C109": "O110 1.20, Cl111 1.72, Cl112 1.76", "Cl112": "C109 1.76"}, "bader_charges_e": {"Zr99": 2.66, "O106": -1.21, "C109": 1.41, "Cl112": -0.17, "sum over the atoms from the gas": -0.09}, "gap_eV": {"r²SCAN+rVV10": 3.4, "HSE06-D3(BJ)": 4.5}, "dipole_e_Å": 0.21, "other_bonds_since_the_reactants": "Zr88–O110 formed"}, {"state": "the path's end", "is": "a minimum", "energy_eV": -2.94, "lengths_Å": {"Cl112–Zr99": 2.45, "C109–O106": 1.28, "C109–Cl112": 3.28, "O106–Zr99": 2.43}, "stiff_vibrations_per_cm": [1631], "bonded_neighbours_Å": {"Zr99": "O96 2.06, O78 2.11, O75 2.15, O105 2.19, O102 2.31, O106 2.43, Cl112 2.45", "O106": "C109 1.28, Zr82 2.24, Zr99 2.43", "C109": "O110 1.23, O106 1.28, Cl111 1.74", "Cl112": "Zr99 2.45"}, "bader_charges_e": {"Zr99": 2.65, "O106": -1.31, "C109": 1.94, "Cl112": -0.67, "sum over the atoms from the gas": -0.15}, "gap_eV": {"r²SCAN+rVV10": 3.83, "HSE06-D3(BJ)": 4.83}, "dipole_e_Å": -0.43, "other_bonds_since_the_reactants": "Zr88–O110 formed"}]}, "structures": {"about": "Positions in Å of the reacting groups and the atoms that hold them, with the vacuum along +z. The minima and saddles are r²SCAN+rVV10's. The slab is periodic in its plane, so two bonded atoms may be printed a cell apart.", "the path's start": "O75 -0.29 2.68 12.32; O78 -3.07 3.63 12.65; Zr82 1.43 1.82 13.38; Zr88 2.03 5.75 13.44; O96 0.04 5.19 13.66; Zr99 -1.21 3.54 13.88; O102 -2.43 1.64 14.29; O105 -2.35 5.45 14.37; O106 0.35 2.72 14.82; C109 1.18 4.58 16.59; O110 1.83 5.17 15.79; Cl111 1.80 3.32 17.57; Cl112 -0.44 5.04 17.00", "the saddle": "O75 -0.30 2.66 12.33; O78 -3.06 3.62 12.65; Zr82 1.45 1.81 13.36; Zr88 2.03 5.74 13.45; O96 0.03 5.18 13.62; Zr99 -1.22 3.54 13.88; O102 -2.43 1.64 14.29; O105 -2.36 5.45 14.36; O106 0.37 2.72 14.82; C109 1.16 4.20 16.38; O110 1.82 4.92 15.68; Cl111 1.85 2.96 17.36; Cl112 -0.46 4.66 16.90", "the path's end": "O75 -0.26 2.60 12.45; O78 -3.05 3.64 12.70; Zr82 1.54 1.73 13.21; Zr88 2.01 5.70 13.48; O96 -0.02 5.15 13.64; Zr99 -1.37 3.63 13.98; O102 -2.38 1.56 14.15; O105 -2.38 5.55 14.26; O106 0.71 2.83 14.97; C109 1.35 3.57 15.78; O110 1.83 4.68 15.54; Cl111 1.59 2.91 17.37; Cl112 -1.88 3.56 16.37"}, "notes_on_the_results": {"doubts": ["The highest saddle lies 1.0 eV above the top of the potential's best path. Either the potential is that far off here, or DFT has lost a lower route."]}, "run_times": ["search for a molecule's low forms with the learned potential OrbMol-v2 (4 atoms): 11 s on 8 vCPUs (AMD EPYC).", "search for the step's paths with the learned potential PET-MAD and D3(BJ) (112 atoms): 3,784 s on 16 vCPUs (Intel Xeon).", "r²SCAN+rVV10 relaxation, with the learned potential PET-MAD choosing the steps, 9 runs (108 to 112 atoms): 33 to 132 s each on 16 vCPUs (AMD EPYC, Intel Xeon).", "r²SCAN+rVV10 single point, with a search for lower electronic states, 16 runs (108 to 112 atoms): 59 to 268 s each on 16 vCPUs (AMD EPYC, Intel Xeon, Intel Xeon 6975P-C).", "r²SCAN+rVV10 relaxation of a molecule in the DFT code, with the learned potential PET-MAD choosing the steps (4 atoms): 28 s on 8 vCPUs (Intel Xeon).", "r²SCAN+rVV10 single point of a molecule in the DFT code, with a search for lower electronic states (4 atoms): 31 s on 8 vCPUs (Intel Xeon).", "r²SCAN+rVV10 search for saddles and their ends in the DFT code, with the learned potential PET-MAD choosing the steps, 3 runs (112 atoms): 521 to 1,689 s each on 16 vCPUs (AMD EPYC, Intel Xeon).", "search for the lowest product with the learned potential PET-MAD and D3(BJ) (112 atoms): 743 s on 16 vCPUs (AMD EPYC).", "rev-vdW-DF2 single point, with a search for lower electronic states, 2 runs (108 to 112 atoms): 33 to 70 s each on 16 vCPUs (AMD EPYC, AMD EPYC 9755).", "RPBE single point, with a search for lower electronic states, 2 runs (108 to 112 atoms): 26 to 50 s each on 16 vCPUs (AMD EPYC, Intel Xeon).", "HSE06-D3(BJ) single point, with a search for lower electronic states (112 atoms): 21 s on one H100.", "ωB97M-V single point, with a search for lower electronic states (112 atoms): 42 s on one H100.", "rev-vdW-DF2 single point of a molecule in the DFT code, with a search for lower electronic states (4 atoms): 19 s on 8 vCPUs (AMD EPYC).", "RPBE single point of a molecule in the DFT code, with a search for lower electronic states (4 atoms): 8 s on 8 vCPUs (AMD EPYC).", "HSE06-D3(BJ) single point of a molecule in the DFT code, with a search for lower electronic states (4 atoms): 23 s on 8 vCPUs (AMD EPYC).", "ωB97M-V single point of a molecule in the DFT code, with a search for lower electronic states (4 atoms): 36 s on 8 vCPUs (AMD EPYC).", "HSE06-D3(BJ) single point, with a search for lower electronic states (108 atoms): 19 s on one H200.", "ωB97M-V single point, with a search for lower electronic states (108 atoms): 31 s on one H200.", "rev-vdW-DF2 single points on 4 structures in the DFT code, with a search for lower electronic states (112 atoms): 311 s on 16 vCPUs (Intel Xeon).", "RPBE single points on 4 structures in the DFT code, with a search for lower electronic states (112 atoms): 172 s on 16 vCPUs (AMD EPYC).", "HSE06-D3(BJ) single points on 4 structures in the DFT code, with a search for lower electronic states (112 atoms): 67 s on one H100.", "ωB97M-V single points on 4 structures in the DFT code, with a search for lower electronic states (112 atoms): 163 s on one H100.", "r²SCAN+rVV10 force constants by finite differences in the DFT code, 9 runs (108 to 112 atoms): 280 to 1,723 s each on 16 vCPUs (AMD EPYC, Intel Xeon).", "r²SCAN+rVV10 force constants by finite differences in the DFT code (4 atoms): 76 s on 8 vCPUs (AMD EPYC).", "rev-vdW-DF2 single points on 3 structures in the DFT code, with a search for lower electronic states (112 atoms): 149 s on 16 vCPUs (AMD EPYC).", "RPBE single points on 3 structures in the DFT code, with a search for lower electronic states (112 atoms): 94 s on 16 vCPUs (AMD EPYC).", "HSE06-D3(BJ) single points on 3 structures in the DFT code, with a search for lower electronic states (112 atoms): 52 s on one H100.", "ωB97M-V single points on 3 structures in the DFT code, with a search for lower electronic states (112 atoms): 134 s on one H100."]}